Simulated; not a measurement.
{"formula": "FeSi", "space_group": "P2_13", "property": "the band gap in LAK, TASK, mTASK or HLE17, semilocal stand-ins for a hybrid", "method": {"name": "a meta-GGA made for gaps, starting from the crystal as relaxed in r²SCAN", "program": "VASP 6.6.1", "settings": {"functional": "HLE17"}, "run_in": "HLE17", "in_general": "Each meta-GGA is self-consistent on the ground state's structure and magnetic order, without spin–orbit coupling. In our tests against measured gaps, mean errors for s–p semiconductors and wide-gap insulators were: TASK +0.1 and −0.5 eV, mTASK +0.4 and +0.5, LAK −0.2 and −2.4, HLE17 −0.3 and −1.7, and r²SCAN −0.6 and −2.5. All were low for oxides with empty d shells, and TASK averaged −0.7 in oxides and fluorides. VASP gives the levels, and our own scripts find the band edges. Any check in GPAW calls Libxc through a wrapper of our own for LAK and HLE17, and makes some of its PAW files afresh.", "caveats": ["HLE17's authors scaled its exchange and correlation empirically, partly to match semiconductors' measured band gaps, and this crystal may have been among those used."]}, "values": {"band_gap_in_HLE17_in_eV": 0, "excess_of_the_least_direct_gap_over_the_band_gap_in_HLE17_in_eV": null}, "structure": {"cell": {"a": 4.445}, "sites": [["Fe", "4a", 0.1109, 0.1109, 0.1109], ["Si", "4a", 0.4052, 0.4052, 0.4052]], "relaxed_in": "r²SCAN", "starting_structure": "a calculated one from the Materials Project"}, "notes_on_the_results": {"notes": ["Band gap in HLE17, by VASP, on the structure and in the magnetic order that r²SCAN gave: none, as the valence and conduction bands overlap, by at least 0.39 eV. It keeps the ground state's symmetry and order of moments, so a gapped state with the orbitals or the charges ordered otherwise would be missed.", "Band gap in r²SCAN itself, by our DFT code in the ground state: none, as the valence and conduction bands overlap, by at least 0.46 eV.", "Moments within atomic spheres in HLE17: Fe 1.53 to 1.75 μB (r²SCAN has 1.16 to 1.50)."]}, "run_times": {"this_calculation": ["VASP, HLE17 ground state and band-edge search, including its r²SCAN start (16 atoms, 147 k-points, spin-polarised): 63 min on 16 vCPUs (Intel Xeon)."]}}